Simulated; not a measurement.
{"title": "Co-reactant's ligand exchange, on hydroxylated bixbyite In₂O₃(111), with 3.4 bridging OH per nm²: first Sn(NMe₂)₄ binds at O–H and loses NMe₂ as HNMe₂; and in this step H₂O replaces the grafted group's NMe₂ with OH, releasing HNMe₂", "sort": "co-reactant's ligand exchange", "process": "Steps of this sort occur in a co-reactant's half-cycle of atomic layer deposition. These molecules and this surface are one of many combinations that were calculated for comparison, and need not be a working process.", "equation": "O–Sn(NMe₂)₃* + H₂O → O–Sn(NMe₂)₂(OH)* + HNMe₂", "notation": "A star marks what is bound to the surface. The atoms before a grafted atom count the surface's hydrogens that its ligands have taken, and it may be bonded to more. NMe₂ is dimethylamido.", "surface": "hydroxylated bixbyite In₂O₃(111), with 3.4 bridging OH per nm², carrying the product of O–H* + Sn(NMe₂)₄ → O–Sn(NMe₂)₃* + HNMe₂. Its Sn atom is bonded to one O of the face's own", "molecules": ["Sn(NMe₂)₄, tetrakis(dimethylamido)tin (TDMASn)", "H₂O, water", "HNMe₂, dimethylamine"], "series": [{"series": "on several surfaces: first Sn(NMe₂)₄ binds at X–H and loses NMe₂ as HNMe₂; and in this step H₂O replaces the grafted group's NMe₂ with OH, releasing HNMe₂", "what_changes": "the surface", "here": "hydroxylated bixbyite In₂O₃(111), with 3.4 bridging OH per nm²"}, {"series": "on hydroxylated bixbyite In₂O₃(111), with 3.4 bridging OH per nm²: first SnL₄ binds at O–H and loses L as HL; and in this step H₂O replaces the grafted group's L with OH, releasing HL", "what_changes": "the ligand L", "here": "NMe₂"}, {"series": "on hydroxylated bixbyite In₂O₃(111), with 3.4 bridging OH per nm²: first a precursor of Sn binds at O–H and loses NMe₂ as HNMe₂; and in this step H₂O replaces the grafted group's NMe₂ with OH, releasing HNMe₂", "what_changes": "the rest of the precursor", "here": "Sn(NMe₂)₄"}], "method": {"slab": "The slab was cut from the bulk crystal, with 3 trilayers, of which the lowest is held. Water was split on it, at places that were sought with the learned potential PET-MAD and ranked in r²SCAN+rVV10. Its back has the same ending, which is held too. The cell has r²SCAN+rVV10's own lattice constants. For this record DFT relaxed all but the 49 held atoms of the slab's 165 (In₄₈SnC₆H₂₉N₃O₇₈), in a periodic cell of 14.32 by 14.32 Å at 120° (1.78 nm²) that is 30 Å high.", "dft": "Plane-wave PAW DFT in our DFT code, with a cutoff of 540 eV (around which the plane waves fade out), the Γ point alone, Gaussian smearing of 0.01 eV and a dipole correction. Each gas is one molecule in a box, at the same cutoff. Structures were converged on r²SCAN+rVV10's own forces, to 0.03 eV/Å unless a doubt says otherwise, by our optimiser, in which a learned potential only chooses the next point. Each energy is then a single point with a search for lower electronic states, magnetic ones included. The values in HSE06-D3(BJ), rev-vdW-DF2, RPBE and ωB97M-V are such single points on r²SCAN+rVV10's structures, and not those methods' own minima or saddles. RPBE has no dispersion term, so can put a state that dispersion binds, as it does a large adsorbed molecule, far too high.", "search": "Paths were searched with the potential PET-MAD (PET-MAD-S 1.6, learned from r²SCAN without spin), with D3(BJ) added. From 3 choices of reacting atoms it relaxed 237 poses with the bonds half made, tried to climb from 28 of them to saddles, and drove the bonds from 20 other starts, and found 22 paths, repeats included. A second learned potential made 145 further searches for saddles and relaxed 200 poses of the adsorbed gas. 4 of the lowest paths were then tried in DFT. The record gives one that runs downhill from the gas if there is one, and otherwise the lowest, preferring those without side reactions. A lower path, or another reaction altogether, may exist. Any barrier between the gas and the path's start wasn't searched for in DFT.", "zero_point_terms": "They are harmonic, from the vibrations of 16 atoms at and around the reacting bonds, with all the others held. Each is for r²SCAN+rVV10's own states, and needn't suit a method whose value is between others. None is given for a value whose free molecule isn't wholly among those atoms.", "warnings": "The optimiser's points go through the program's interface for dynamics, which can warn of a trajectory's energy whenever the search jumps to an unrelated structure. A real change of electronic state at a given structure shows against its single point, and is then listed as a doubt."}, "known_errors": ["This sort of step missed our check against measurements. Against 4 measured apparent activation energies, of silanes with silica's OH and of water with Al–CH₃, with zero-point terms added, r²SCAN+rVV10 was off by 0.27 eV on average (31% of their mean size), and too low in 2. On the same structures the error was 0.26 eV (30%) in HSE06-D3(BJ), 0.28 eV (33%) in rev-vdW-DF2, 0.48 eV (56%) in RPBE. Of 5 differences over 0.3 eV between those cases, r²SCAN+rVV10 had the right sign in 3, and was off by 0.45 eV (55%) on average. One reference was measured in supercritical CO₂, and one is our slope through two measured rates. No barrier of a metal precursor, or on a nitride, was checked. As a rough test of energies, one molecule's ligand exchanges in r²SCAN+rVV10 released this share of a whole cycle's measured heat, which includes the film's condensation: 72% for Al₂O₃.", "In 97 random steps of this kind, searched with one potential, a second search with twice the tries found a path more than 0.1 eV lower, or one with no barrier, in 16, where barriers averaged 0.9 eV. Three slower ones hadn't ended, and neither search can find a mechanism that wasn't among its routes.", "On our structures, mostly of non-metals, VASP's single points repeated 133 of r²SCAN+rVV10's barriers to 0.008 eV on average (1% of their mean size), and 159 reaction energies to 0.012 eV (1%). A finer k-mesh moved such values by under 0.01 eV on average (under 1%), and by 0.17 eV at most.", "Energies are electronic ones, extrapolated to no smearing, with no zero-point, thermal or entropy terms and no spin–orbit coupling. They hold for this slab and coverage, and the slab's size wasn't varied for this case."], "reacting_bonds": {"site_and_mechanism": "at the grafted Sn, with the molecule's hydrogen going straight to the NMe₂", "bonds_to_form": ["H167–N140", "Sn138–O166"], "bonds_to_break": ["O166–H167"], "bonds_free_to_break_or_stay": ["In109–N140", "Sn138–N140"]}, "outcome": "No saddle was found, and the barrier is unknown. The path that ran downhill began 0.41 eV above the reactants apart, and the way there wasn't calculated.", "values": [{"quantity": "barrier", "definition": "No saddle was found, in r²SCAN+rVV10. The other methods didn't test that.", "eV": null}, {"quantity": "adsorption energy", "definition": "The energy of the adsorbed complex less that of the reactants apart. It's negative where the gas binds, before it reacts. Only places near the reacting sites were searched.", "eV": {"r²SCAN+rVV10": -0.77, "HSE06-D3(BJ)": -0.7, "rev-vdW-DF2": -0.69, "RPBE": -0.31, "ωB97M-V": -0.71}, "agreement": "The slab's 4 methods with dispersion agree on the sign, and span 0.08 eV, or 10% of r²SCAN+rVV10's value. RPBE, without dispersion, has the same sign as r²SCAN+rVV10.", "zero_point_term_to_add_eV": {"r²SCAN+rVV10": 0.09}}, {"quantity": "reaction energy", "definition": "The energy of the products apart less that of the reactants apart. It's negative where the step releases energy. The surface after was relaxed from this path's end, and may not be in its lowest form.", "eV": {"r²SCAN+rVV10": -0.33, "HSE06-D3(BJ)": -0.28, "rev-vdW-DF2": -0.38, "RPBE": -0.82, "ωB97M-V": -0.12}, "agreement": "The slab's 4 methods with dispersion agree on the sign, and span 0.26 eV, or 79% of r²SCAN+rVV10's value. RPBE, without dispersion, has the same sign as r²SCAN+rVV10."}, {"quantity": "reaction energy before anything leaves", "definition": "The energy of the path's end less that of the reactants apart.", "eV": {"r²SCAN+rVV10": -1.68, "HSE06-D3(BJ)": -1.56, "rev-vdW-DF2": -1.48, "RPBE": -0.88, "ωB97M-V": -1.51}, "agreement": "The slab's 4 methods with dispersion agree on the sign, and span 0.20 eV, or 12% of r²SCAN+rVV10's value. RPBE, without dispersion, has the same sign as r²SCAN+rVV10.", "zero_point_term_to_add_eV": {"r²SCAN+rVV10": 0.13}}, {"quantity": "desorption energy of what leaves", "definition": "The energy of the products apart less that of the path's end. It includes the surface's relaxation afterwards, and no barrier to it was searched for.", "eV": {"r²SCAN+rVV10": 1.35, "HSE06-D3(BJ)": 1.27, "rev-vdW-DF2": 1.11, "RPBE": 0.06, "ωB97M-V": 1.4}, "agreement": "The slab's 4 methods with dispersion agree on the sign, and span 0.29 eV, or 21% of r²SCAN+rVV10's value. RPBE, without dispersion, has the same sign as r²SCAN+rVV10."}], "notes": ["A separate search over sites and conformers found no product of this equation alone that lies more than 0.05 eV below this path's.", "DFT's first path began at +0.41 eV from the reactants apart in r²SCAN+rVV10, had no saddle, and left the barrier unknown. It then tried the proposed paths that have saddles. That gave a path whose saddles and end reach -1.68 eV, and whose last energy, with any further reactions, is -0.33 eV. It was less sound or not clearly better, so this record gives the first. The first's last energy is -0.33 eV."], "states": {"about": "All of these are r²SCAN+rVV10's, unless a key names another method. An atom's number is its place in the cell, and a bonded neighbour is any atom within about 1.3 times the sum of the covalent radii, which at a saddle can be a mere contact. Energies count from the surface before the step, with any arriving gas far away. Stiff vibrations are the harmonic ones above 1300 cm⁻¹, of the atoms around the reacting bonds alone. A slab's gap and edges are those of the whole thin slab at its k-points, surface states and underside included, so they aren't the material's own. Where a molecule has no bound empty level, its LUMO is a state of its box. The dipole is the whole cell's, and is positive where its positive end is on top.", "in_order": [{"state": "the surface before the step", "is": "a minimum", "lengths_Å": {"In109–N140": 2.37, "Sn138–N140": 2.11}, "bonded_neighbours_Å": {"In109": "O118 2.12, O95 2.14, O122 2.19, O84 2.21, O99 2.31, N140 2.37", "Sn138": "O130 1.92, N149 2.03, N158 2.10, N140 2.11", "N140": "C141 1.48, C139 1.48, Sn138 2.11, In109 2.37"}, "bader_charges_e": {"In109": 1.93, "Sn138": 2.17, "N140": -1.19}, "gap_eV": {"r²SCAN+rVV10": 1.31, "HSE06-D3(BJ)": 2.24}, "band_edges_from_the_vacuum_eV": {"r²SCAN+rVV10": {"highest_filled": -4.95, "lowest_empty": -3.64}, "HSE06-D3(BJ)": {"highest_filled": -5.6, "lowest_empty": -3.36}}, "dipole_e_Å": 0.31}, {"state": "the arriving gas", "is": "a molecule of H₂O", "lengths_Å": {"O166–H167": 0.96}, "stiff_vibrations_per_cm": [1642, 3811, 3913], "bonded_neighbours_Å": {"O166": "H167 0.96, H168 0.96", "H167": "O166 0.96"}, "bader_charges_e": {"O166": -1.13, "H167": 0.57}, "homo_lumo_gap_eV": {"r²SCAN+rVV10": 7.22, "HSE06-D3(BJ)": 7.97}}, {"state": "the adsorbed complex", "is": "a minimum off the path, the lowest that was found with the gas whole, which may lie at another site", "energy_eV": -0.77, "lengths_Å": {"O166–H167": 0.96, "H168–O130": 1.68, "O166–H133": 1.94}, "stiff_vibrations_per_cm": [1692, 3049, 3850], "bonded_neighbours_Å": {"O130": "Sn138 1.92, In115 2.13", "H133": "O127 0.98", "O166": "H167 0.96, H168 1.00", "H167": "O166 0.96", "H168": "O166 1.00"}, "bader_charges_e": {"O130": -1.27, "H133": 0.62, "O166": -1.23, "H167": 0.57, "H168": 0.63, "sum over the atoms from the gas": -0.03}, "gap_eV": {"r²SCAN+rVV10": 1.46, "HSE06-D3(BJ)": 2.4}, "dipole_e_Å": 0.39}, {"state": "the path's start", "is": "no minimum, but the point from which DFT's free relaxation began, as the potential's search placed it", "energy_eV": 0.41, "lengths_Å": {"H167–N140": 4.44, "Sn138–O166": 3.7, "O166–H167": 0.96, "In109–N140": 2.16, "Sn138–N140": 4.13}, "other_bonds_since_the_reactants": "O124–Sn138 formed"}, {"state": "the path's end", "is": "a minimum", "energy_eV": -1.68, "lengths_Å": {"H167–N140": 1.03, "Sn138–O166": 2.02, "O166–H167": 3.31, "In109–N140": 2.34, "Sn138–N140": 3.99}, "stiff_vibrations_per_cm": [1429, 3329, 3837], "bonded_neighbours_Å": {"In109": "O118 2.13, O95 2.17, O122 2.19, O84 2.20, O99 2.32, N140 2.34", "Sn138": "O130 1.96, O166 2.02, O124 2.17, N158 2.12, N149 2.12", "N140": "H167 1.03, C141 1.47, C139 1.48, In109 2.34", "O166": "H168 0.96, Sn138 2.02", "H167": "N140 1.03"}, "bader_charges_e": {"In109": 1.93, "Sn138": 2.33, "N140": -1.09, "O166": -1.22, "H167": 0.42}, "gap_eV": {"r²SCAN+rVV10": 1.56, "HSE06-D3(BJ)": 2.46}, "dipole_e_Å": -0.09, "other_bonds_since_the_reactants": "O124–Sn138 formed"}, {"state": "the surface after the step", "is": "a minimum", "lengths_Å": {"Sn138–O166": 2.02}, "stiff_vibrations_per_cm": [3836], "bonded_neighbours_Å": {"In109": "O118 2.09, O84 2.13, O122 2.13, O95 2.14, O99 2.28", "Sn138": "O130 1.96, O166 2.02, O124 2.18, N149 2.12, N158 2.14", "O166": "H168 0.96, Sn138 2.02"}, "bader_charges_e": {"In109": 1.91, "Sn138": 2.33, "O166": -1.22}, "gap_eV": {"r²SCAN+rVV10": 1.49, "HSE06-D3(BJ)": 2.4}, "band_edges_from_the_vacuum_eV": {"r²SCAN+rVV10": {"highest_filled": -5.88, "lowest_empty": -4.4}, "HSE06-D3(BJ)": {"highest_filled": -6.53, "lowest_empty": -4.13}}, "dipole_e_Å": -0.43, "other_bonds_since_the_reactants": "O124–Sn138 formed"}, {"state": "the leaving gas", "is": "a molecule of C₂H₇N", "lengths_Å": {"H167–N140": 1.01}, "stiff_vibrations_per_cm": [1477, 3515], "bonded_neighbours_Å": {"N140": "H167 1.01, C139 1.45, C141 1.45", "H167": "N140 1.01"}, "bader_charges_e": {"N140": -1.03, "H167": 0.34}, "homo_lumo_gap_eV": {"r²SCAN+rVV10": 5.15, "HSE06-D3(BJ)": 5.6}}]}, "structures": {"about": "Positions in Å of the reacting groups and the atoms that hold them, with the vacuum along +z. The slab is periodic in its plane, so two bonded atoms may be printed a cell apart. The minima and saddles are r²SCAN+rVV10's.", "the path's start": "O84 6.91 0.08 12.23; O95 9.15 0.83 13.77; O99 7.49 -2.24 13.76; In109 7.21 -0.01 14.48; O118 5.24 -0.83 14.73; O122 6.93 2.15 14.89; O124 10.97 2.52 15.04; O130 10.99 0.12 16.56; Sn138 10.94 2.00 16.98; C139 6.68 -0.71 17.36; N140 7.80 -0.62 16.45; C141 8.62 -1.79 16.61; H142 7.03 -0.73 18.41; H143 6.07 -1.62 17.22; H144 6.01 0.14 17.25; H145 9.52 -1.73 15.99; H146 8.09 -2.75 16.40; H147 9.00 -1.88 17.64; N149 12.79 2.55 17.72; N158 9.14 2.98 17.20; O166 10.08 0.53 20.26; H167 9.15 0.64 20.49; H168 10.09 -0.29 19.76", "the path's end": "O84 6.89 0.07 12.18; O95 9.10 0.80 13.73; O99 7.51 -2.20 13.81; In109 7.18 0.02 14.36; O118 5.27 -0.83 14.77; O122 6.95 2.13 14.92; O124 11.03 2.37 15.07; O130 10.60 0.01 16.47; Sn138 10.87 1.82 17.16; C139 6.61 -0.27 17.41; N140 7.76 -0.59 16.54; C141 8.22 -1.96 16.80; H142 6.92 -0.24 18.47; H143 5.85 -1.03 17.27; H144 6.18 0.69 17.12; H145 9.19 -2.10 16.32; H146 7.49 -2.68 16.41; H147 8.36 -2.13 17.87; N149 12.93 2.23 17.49; N158 9.28 3.20 17.00; O166 10.39 1.46 19.09; H167 8.57 -0.01 16.75; H168 10.70 0.60 19.37"}, "run_times": ["search for the lowest product with the learned potential PET-MAD and D3(BJ), 2 runs (168 to 175 atoms): 423 to 853 s each on 16 vCPUs (AMD EPYC, Intel Xeon).", "first guesses at the step's saddles with the learned potential PET-MAD and D3(BJ), 2 runs (168 to 175 atoms): 633 to 948 s each on 16 vCPUs (AMD EPYC).", "relaxations with a learned potential, and not DFT, 3 runs (158 to 168 atoms): 31 to 66 s each on one shared H100.", "checks of the proposed structures with the learned potential PET-MAD and D3(BJ), 3 runs (168 to 175 atoms): 75 to 196 s each on 8 vCPUs (AMD EPYC).", "r²SCAN+rVV10 relaxation in our DFT code, with the learned potential PET-MAD choosing the steps, 17 runs (138 to 168 atoms): 60 to 489 s each on 16 vCPUs (AMD EPYC, Intel Xeon).", "r²SCAN+rVV10 single point in our DFT code, with a search for lower electronic states, 21 runs (138 to 168 atoms): 74 to 453 s each on 16 vCPUs (AMD EPYC, AMD EPYC 9755, AMD EPYC 9R45, Intel Xeon, Intel Xeon Platinum 8259CL).", "r²SCAN+rVV10 relaxation of a molecule in our DFT code, with the learned potential PET-MAD choosing the steps (37 atoms): 37 s on 16 vCPUs (AMD EPYC).", "r²SCAN+rVV10 single point of a molecule in our DFT code, with a search for lower electronic states (37 atoms): 30 s on 16 vCPUs (AMD EPYC).", "search for the step's paths with the learned potential PET-MAD and D3(BJ) (168 atoms): 6,472 s on 16 vCPUs (Intel Xeon).", "searches for saddles and their ends with a learned potential, and not DFT, 3 runs (168 atoms): 28 to 516 s each on one shared H100.", "turning groups about their bonds, with no energies: 3 s on 4 vCPUs (AMD EPYC).", "r²SCAN+rVV10 relaxation of a molecule in our DFT code, with the learned potential PET-MAD choosing the steps, 4 runs (3 to 10 atoms): 12 to 97 s each on 8 vCPUs (AMD EPYC, Intel Xeon).", "r²SCAN+rVV10 single point of a molecule in our DFT code, with a search for lower electronic states, 4 runs (3 to 10 atoms): 15 to 68 s each on 8 vCPUs (AMD EPYC, Intel Xeon).", "r²SCAN+rVV10 search for saddles and their ends in our DFT code, with the learned potential PET-MAD choosing the steps, 2 runs (168 atoms): 2,070 to 2,986 s each on 16 vCPUs (AMD EPYC, Intel Xeon).", "rev-vdW-DF2 single point of a molecule in our DFT code, with a search for lower electronic states, 2 runs (3 to 10 atoms): 11 to 16 s each on 8 vCPUs (AMD EPYC).", "RPBE single point of a molecule in our DFT code, with a search for lower electronic states, 2 runs (3 to 10 atoms): 6 to 10 s each on 8 vCPUs (AMD EPYC).", "HSE06-D3(BJ) single point of a molecule in our DFT code, with a search for lower electronic states, 2 runs (3 to 10 atoms): 12 to 20 s each on 8 vCPUs (AMD EPYC).", "ωB97M-V single point of a molecule in our DFT code, with a search for lower electronic states, 2 runs (3 to 10 atoms): 34 to 49 s each on 8 vCPUs (AMD EPYC).", "rev-vdW-DF2 single point in our DFT code, with a search for lower electronic states (165 atoms): 110 s on 16 vCPUs (AMD EPYC).", "RPBE single point in our DFT code, with a search for lower electronic states (165 atoms): 66 s on 16 vCPUs (AMD EPYC).", "HSE06-D3(BJ) single point in our DFT code, with a search for lower electronic states (165 atoms): 22 s on one H100.", "ωB97M-V single point in our DFT code, with a search for lower electronic states (165 atoms): 44 s on one H100.", "rev-vdW-DF2 single points on 3 structures in our DFT code, with a search for lower electronic states, 2 runs (168 atoms): 349 to 429 s each on 16 vCPUs (Intel Xeon, Intel Xeon 6975P-C).", "RPBE single points on 3 structures in our DFT code, with a search for lower electronic states, 2 runs (168 atoms): 198 to 600 s each on 16 vCPUs (AMD EPYC, Intel Xeon).", "HSE06-D3(BJ) single points on 3 structures in our DFT code, with a search for lower electronic states, 2 runs (168 atoms): 73 to 75 s each on one H100.", "a run of our DFT code that needed more memory, 2 runs (158 atoms): 809 to 1,223 s each on 16 vCPUs (AMD EPYC, Intel Xeon).", "ωB97M-V single points on 3 structures in our DFT code, with a search for lower electronic states, 2 runs (168 atoms): 128 to 134 s each on one H100.", "r²SCAN+rVV10 force constants by finite differences in our DFT code, 6 runs (158 to 168 atoms): 1,253 to 2,973 s each on 16 vCPUs (AMD EPYC, Intel Xeon).", "r²SCAN+rVV10 force constants by finite differences in our DFT code, 2 runs (3 to 10 atoms): 35 to 128 s each on 8 vCPUs (AMD EPYC, Intel Xeon)."]}